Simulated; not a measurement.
{"formula": "MgAu2F8", "space_group": "P2_1/c", "property": "Seebeck coefficient against doping and temperature", "of": {"carriers": "electrons"}, "method": {"name": "Boltzmann equation at a constant relaxation time, on HSE06's bands with spin–orbit coupling, as our own script fitted them to its levels and r²SCAN's", "program": "The DFT code and BoltzTraP2 26.3.1", "known_error": "In our only tests with gaps over 1 eV in r²SCAN, on three oxides and TiCoSb, whose gaps reach 2.2 eV, it fell short of all 14 measured coefficients, typically by a third. Our checks add no k-points between the lines that a note describes, so a value can occasionally be off by several times what they show, above all where many bands cross near an edge, as in a supercell."}, "notes": ["Each mass is that of one parabolic band with as many electrons and the same conductivity or Seebeck coefficient.", "While one sign of carrier conducts, the coefficient depends on how the relaxation time changes with energy, and not on its length. The second set of values has scattering in proportion to the density of states, which in doped crystals missed measurements by more, nearly always falling short, and sometimes had the wrong sign.", "Doping only moves the Fermi level in the static crystal's bands, which is crude at 10²¹ per cm³. Phonon drag and polarons are left out, and whether the crystal can be so doped or so heated isn't calculated.", "The remaining notes are on the crystal's structure and ground state.", "In our tests on compounds of Rh, Ir, Pd, Pt or Au with oxygen or a halogen, the gap in r²SCAN was typically 30 to 50% narrower than HSE06's, which may itself be too wide.", "With spin–orbit coupling a gap in r²SCAN is usually too narrow, so it needn't be nearer the real one than the gap without."], "caution": "Some of these results are doubtful; see the notes after them.", "structure": {"cell": {"a": 5.494, "b": 5.543, "c": 10.694, "beta": 109.55}, "sites": [["Mg", "2a", 0, 0, 0], ["Au", "4e", 0.3715, 0.206, 0.3363], ["F", "4e", 0.0739, 0.0986, 0.19], ["F", "4e", 0.1671, 0.2109, 0.4553], ["F", "4e", 0.3251, 0.6866, 0.521], ["F", "4e", 0.4287, 0.6974, 0.2788]], "relaxed_in": "r²SCAN", "starting_structure": "a measured one from the Crystallography Open Database"}, "values": {"net_doping_per_cm3": [1e+18, 1e+19, 1e+20, 1e+21], "seebeck_coefficient_microvolt_per_K": {"300 K": [-711, -512, -314, -121], "600 K": [-768, -570, -371, -173], "900 K": [-797, -599, -400, -201]}, "seebeck_coefficient_with_scattering_by_density_of_states_microvolt_per_K": {"300 K": [-692, -494, -298, -110], "600 K": [-750, -552, -353, -154], "900 K": [-776, -578, -379, -179]}, "seebeck_coefficient_by_axis_microvolt_per_K": {"best conducting": {"300 K": [-712, -513, -315, -122], "600 K": [-770, -571, -373, -175], "900 K": [-800, -602, -403, -204]}, "second": {"300 K": [-709, -510, -312, -118], "600 K": [-764, -565, -367, -168], "900 K": [-790, -592, -393, -193]}, "third": {"300 K": [null, null, null, null], "600 K": [null, null, null, null], "900 K": [null, null, null, null]}}, "conductivity_over_relaxation_time_1e18_per_ohm_m_s": {"300 K": [0.014, 0.14, 1.4, 13], "600 K": [0.012, 0.12, 1.2, 12], "900 K": [0.011, 0.11, 1.1, 10]}, "conductivity_over_relaxation_time_by_axis_1e18_per_ohm_m_s": {"best conducting": {"300 K": [0.03, 0.3, 3.0, 28], "600 K": [0.027, 0.27, 2.7, 25], "900 K": [0.023, 0.23, 2.3, 22]}, "second": {"300 K": [0.012, 0.12, 1.2, 11], "600 K": [0.011, 0.11, 1.1, 9.9], "900 K": [0.0088, 0.088, 0.88, 8.2]}, "third": {"300 K": [null, null, null, null], "600 K": [null, null, null, null], "900 K": [null, null, null, null]}}, "fermi_level_above_the_conduction_band_bottom_eV": {"300 K": [-0.15, -0.09, -0.03, 0.05], "600 K": [-0.36, -0.24, -0.11, 0.02], "900 K": [-0.57, -0.4, -0.22, -0.02]}, "conductivity_mass_in_electron_masses": {"300 K": [2.0, 2.0, 2.0, 2.1], "600 K": [2.3, 2.3, 2.3, 2.4], "900 K": [2.7, 2.7, 2.7, 2.8]}, "seebeck_mass_in_electron_masses": {"300 K": [5.4, 5.4, 5.3, 4.6], "600 K": [4.2, 4.2, 4.2, 3.8], "900 K": [3.5, 3.5, 3.5, 3.2]}, "highest_power_factor_over_relaxation_time_1e10_W_per_m_K2_s": {"300 K": 22, "600 K": 35, "900 K": 40}, "doping_at_that_power_factor_per_cm3": {"300 K": 5e+20, "600 K": 9e+20, "900 K": 1e+21}, "seebeck_coefficient_at_that_power_factor_microvolt_per_K": {"300 K": -171, "600 K": -180, "900 K": -201}, "gap_of_these_bands_eV": 4.07}, "ground_state": {"method": "r²SCAN", "program": "dft", "energy_above_hull_meV_per_atom": 0, "magnetic_order": "none"}, "notes_on_the_results": {"notes": ["The bands are r²SCAN's, corrected by a fit to HSE06's own levels at 36 k-points. Near the edges the fit misses a point that is left out of it by about 4 meV, on average.", "The bands have a gap of 4.07 eV, against a gap of 2.43 eV in r²SCAN with spin–orbit coupling.", "Within 0.3 eV of their bottom, the conduction bands have minima at the zone-boundary point k = (0.5, 0, 0) (one valley), at the zone-boundary point k = (0.5, 0.5, 0) (one valley, 0.01 eV higher), at the zone-boundary point k = (0.5, 0.5, −0.5) (one valley, 0.28 eV higher) and at the zone-boundary point k = (0.5, 0, −0.5) (one valley, 0.29 eV higher). Here k is in the reciprocal axes of the conventional cell. Valleys with a barrier of under 15 meV between them count as one. Where two bands cross, the interpolation can make the crossing look like a valley.", "The sums count the calculated bands' states within 1.2 eV of the band edges, with BoltzTraP2's limit on the Fermi function's argument (fd._FD_XMAX) set to 60. For the second set, our script finds the mean squared velocity at each energy in bins of 0.005 meV, on up to eight randomly shifted k-meshes.", "BoltzTraP2 interpolated the bands from 1,035 k-points that symmetry leaves distinct, and misses further points near the edges by about 1 meV. The crystal's lattice planes lie up to 10.1 Å apart, so each k-point near a band edge was put on a line of 16 across the zone, at right angles to those planes. As a check, the sums were repeated with lines of half as many, and with a Fourier series that is smoother from one line to the next, each time with other random shifts. That changes the given tables of Seebeck coefficients and conductivities by 3% or less, with a coefficient's size taken as at least 86 μV/K and at most 500. The values along an axis are null wherever it conducts under 2% as well as the best, since the fit's errors of a few meV can exceed the bands' own dispersion along it.", "The values without an axis are for grains of all orientations side by side. In so low a symmetry the axes are the conductivity's principal ones, which are found anew at each doping and temperature. It can conduct under 5% as well along the third as it does at best, so the coefficient there is of little use.", "The highest power factor is sought among the dopings of 10¹⁷ to 10²¹ per cm³ that give the coefficient the carriers' own sign, and leave the Fermi level within 0.5 eV of the gap. At 900 K it is still rising at one of those limits.", "The remaining notes are on the crystal's structure and ground state.", "Learned potentials relaxed some other structures of this formula and put them higher, and DFT didn't calculate them, so one may still be lower."]}, "run_times": {"this_property": ["r²SCAN+SOC single point with band energies, 6 runs (22 atoms, 36 k-points): from 14 s (bands at 6 k-points) to 46 s (bands at 60 k-points) on 16 vCPUs (AMD EPYC), summing to 3.3 min.", "Gaussian-process model of a hybrid's correction to the bands, 3 runs: 2 to 3 s each on 4 vCPUs (AMD EPYC), summing to 7 s.", "HSE06+SOC single point with band energies, 4 runs (22 atoms, 12 k-points, light settings): from 59 s (bands at 6 k-points) to 79 s (bands at 9 k-points) on 32 vCPUs (AMD EPYC), summing to 4.6 min.", "r²SCAN+SOC single point with band energies, 11 runs (22 atoms, 36 k-points): from 58 s (bands at 75 k-points) to 4.4 min (bands at 76 k-points) on 16 vCPUs (Intel Xeon), summing to 19 min.", "BoltzTraP2, band interpolation and Boltzmann transport, 3 runs (22 atoms, 16 bands): from 17 s (527 irreducible k-points) to 23 s (1,035 irreducible k-points) on 4 vCPUs (AMD EPYC), summing to 62 s.", "BoltzTraP2, band interpolation and search for valleys (22 atoms, 16 bands, 207 irreducible k-points): 2 s on 4 vCPUs (AMD EPYC).", "Together these used 8.5 vCPU-hours."]}}